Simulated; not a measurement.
{"formula": "CsOs2O6", "space_group": "Fd-3m", "property": "relaxed structure and ground state", "method": {"name": "PBE+D3", "program": "dft", "in_general": "The crystal is relaxed with density functional theory in a plane-wave PAW code, using PBE+D3, with spin. That is PBE, a GGA functional, with the D3(BJ) correction for dispersion forces. DFT starts from a learned potential's guess (PET-MAD or PET-OMat) where that lies near the starting structure, and from the starting structure too where the guess goes far. A few collinear magnetic orders are tried wherever a moment survives, and the relaxation keeps the starting symmetry unless such an order lowers it. All this is at 0 K, for perfectly ordered crystals, without zero-point energy, spin–orbit coupling or a Hubbard U."}, "structure": {"origin_choice": 2, "cell": {"a": 10.2}, "sites": [["Cs", "8a", 0.125, 0.125, 0.125], ["Os", "16d", 0.5, 0.5, 0.5], ["O", "48f", 0.4359, 0.125, 0.125]], "relaxed_in": "PBE+D3", "starting_structure": "a calculated one from the Materials Project", "before_relaxation": {"space_group": "Fd-3m", "origin_choice": 2, "cell": {"a": 10.191}, "sites": [["Cs", "8a", 0.125, 0.125, 0.125], ["Os", "16d", 0.5, 0.5, 0.5], ["O", "48f", 0.436, 0.125, 0.125]]}}, "values": {"volume_Å3_per_atom": 14.74, "density_g_per_cm3": 7.63, "formation_energy_eV_per_atom": -1.256, "band_gap_eV": 0.0, "magnetic_order": "none"}, "notes_on_the_results": {"notes": ["Relaxed CsOs₂O₆: space group Fd-3m, 18 atoms in the primitive cell, 14.74 Å³ per atom, 7.63 g/cm³", "Neighbours: Cs has 18 O (6 at 3.17 and 12 at 3.66 Å). Os has 6 O at 1.92 Å [OsO₆ octahedron]. O has 2 Os at 1.92 Å (140° apart) and 3 Cs (1 at 3.17 and 2 at 3.66 Å). The shortest Os–Os distance is 3.61 Å.", "Formation energy: −1.256 eV per atom, from bcc Cs (space group Im-3m), hcp Os (space group P6_3/mmc) and O₂ molecules.", "Magnetism: no moments. No lower state came from starting with parallel or opposed spins.", "Band gap (PBE+D3): none, so it is a metal. The density of states at the Fermi level, averaged over about 0.1 eV, is 0.30 per eV per atom."]}, "run_times": {"this_calculation": ["PBE+D3 single point, 9 runs: from 4 s (18 atoms, 4×4×4 k-mesh, light settings) to 57 s (36 atoms, 32 k-points, spin-polarised, light settings) on 4 vCPUs, summing to 3.4 min.", "PBE+D3 relaxation (18 atoms, 6×6×6 k-mesh, 5 steps): 33 s on 4 vCPUs (Intel Xeon).", "PBE+D3 single point with band energies (18 atoms, 6×6×6 k-mesh, bands at 47 k-points): 14 s on 4 vCPUs (Intel Xeon).", "s-dftd3, D3 dispersion energies at several volumes (18 atoms): 1 s on 4 vCPUs (AMD EPYC).", "Together these used 17 vCPU-minutes."]}}